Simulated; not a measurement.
{"formula": "Y4PtAsS2", "space_group": "P2/m", "property": "orbital make-up of the electronic states", "method": {"name": "r²SCAN, with Löwdin's projections of the states", "program": "our DFT code", "known_error": "In our tests on 61 crystals, our DFT code and VASP agreed within 0.05 eV on a centre and 1 point on a share nine times in ten, but another choice of orbitals often changes a share by 10 to 60% of itself, and typically moves a centre by 0.1 eV, or by 0.3 for an early metal's d and 0.7 for a metal's p."}, "notes": ["Our DFT code projects the states on free atoms' orbitals, made orthogonal by Löwdin's method, and our own script averages over energy, so counts and shares are approximate.", "A shell's centre is the mean energy of the middle 80% of its filled states, over all its element's atoms, and its marks are the means around their 10% and 90% points. Its count includes its share of the bonds, so a formally empty shell has one too.", "Energies are from the Fermi level, and states are counted down to −12 eV, or −17 for Y 4d, As 4s, As 4p and S 3p. A shell may have gaps between its marks, so its centre is a mean and needn't be a level. Weight in a distant band can pull a mark far out, and the centre too.", "Densities of states are of both spins, and are converged to about 5%, except beside narrow peaks and in dips. Those at the Fermi level are averaged over about 0.1 eV, so beside a steep edge they take in its tail.", "The rest of the states lies in shells that aren't named, such as most elements' outer s, or in no orbital, as between the atoms. Most metals' empty p shells aren't projected on, so their neighbours' counts and shares take in part of that weight.", "The d shell of Y is wide enough to take in part of the neighbours' states, so its weight in the filled states and at the Fermi level can be too high.", "These states are calculated without spin–orbit coupling, which would split Pt 5d."], "structure": {"cell": {"a": 6.935, "b": 3.984, "c": 7.059, "beta": 109.17}, "sites": [["Y", "2m", 0.2473, 0, 0.7484], ["Y", "2n", 0.2433, 0.5, 0.2479], ["Pt", "1a", 0, 0, 0], ["As", "1e", 0.5, 0.5, 0], ["S", "1f", 0, 0.5, 0.5], ["S", "1g", 0.5, 0, 0.5]], "relaxed_in": "r²SCAN", "starting_structure": "a calculated one from the Alexandria database"}, "values": {"filled_shells": {"Y 4d": {"electrons_per_atom": 2.0, "centre_eV": -3.25, "lower_mark_eV": null, "upper_mark_eV": -0.2}, "Pt 5d": {"electrons_per_atom": 9.0, "centre_eV": -3.63, "lower_mark_eV": -4.2, "upper_mark_eV": -2.9}, "As 4s": {"electrons_per_atom": 1.5, "centre_eV": -11.16, "lower_mark_eV": -11.3, "upper_mark_eV": -10.6}, "As 4p": {"electrons_per_atom": 4.0, "centre_eV": -2.96, "lower_mark_eV": -4.5, "upper_mark_eV": -2.1}, "S 3p": {"electrons_per_atom": 4.7, "centre_eV": -4.94, "lower_mark_eV": -5.8, "upper_mark_eV": -3.6}}, "states_at_the_fermi_level_per_eV_per_atom": 0.49, "mean_states_per_eV_per_atom_in_ranges_from_the_fermi_level": {"−1.5 to 0 eV": 0.25, "−0.3 to 0 eV": 0.58, "0 to 0.3 eV": 0.53, "0 to 1.5 eV": 0.5}, "shares_at_the_fermi_level_percent": {"Y 4d": 77, "Pt 5d": 4, "S 3p": 2, "As 4p": 2, "the rest": 14}, "states_at_the_fermi_level_per_eV_per_atom_of_its_element": {"Y 4d": 0.76, "Pt 5d": 0.17, "As 4s": 0.005, "As 4p": 0.088, "S 3p": 0.048}}, "ground_state": {"method": "r²SCAN", "program": "our DFT code", "energy_above_hull_meV_per_atom": 71, "magnetic_order": "none"}, "notes_on_the_results": {"notes": ["Part of Y 4d lies far down, among the s bands, which pull its lower mark down to −8.7 eV, so that isn't given as a value.", "Within 1.5 eV of the Fermi level the density of states, per eV and atom and averaged over about 0.1 eV, is highest (0.71) at −0.30 eV. Unaveraged, it is under 0.002, as in a gap or a very light band, from about −1.68 to −1.03 eV."]}, "run_times": {"this_property": ["Our DFT code, r²SCAN single point with density of states (8 atoms, 324 k-points, 1,700-point k-mesh for the density of states): 47 s on 16 vCPUs (Intel Xeon)."]}}